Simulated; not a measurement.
{"formula": "Cs2Mn3Te4", "space_group": "Ibam", "property": "band gap and magnetic moments under pressure", "method": {"name": "r²SCAN+rVV10, from cells of slightly less and more volume with the shape and atoms relaxed, at 0 K", "program": "dft", "known_error": "In our tests of r²SCAN on nine mostly stiff crystals without moments, the gap's dE/d ln V was on average 1.0 eV from the measured one and its dE/dP 7 meV per GPa, though a soft crystal's error per GPa can be many times that, and those tests say nothing of a magnet's slopes."}, "notes": ["The slopes leave out spin–orbit coupling, which can change them.", "The remaining notes are on the crystal's structure and ground state.", "Without a U, the gap in r²SCAN+rVV10 of a compound with moments on an open d shell can be several times too narrow.", "With spin–orbit coupling a gap in r²SCAN+rVV10 is usually too narrow, so it needn't be nearer the real one than the gap without.", "r²SCAN+rVV10 can choose the wrong magnetic order, or give one to a crystal that really has none."], "values": {"gap_slope_with_pressure_meV_per_GPa": -89.1, "gap_slope_with_log_volume_eV": 1.96, "least_direct_gap_slope_with_log_volume_eV": 2.06, "log_moment_slope_with_log_volume": 0.14, "hydrostatic_bulk_modulus_GPa": 22.0}, "structure": {"cell": {"a": 6.39, "b": 12.702, "c": 15.402}, "sites": [["Cs", "8j", 0.2381, 0.3772, 0], ["Mn", "4a", 0, 0, 0.25], ["Mn", "8g", 0, 0.2552, 0.25], ["Te", "16k", 0.2376, 0.1286, 0.148]], "relaxed_in": "r²SCAN+rVV10", "starting_structure": "a measured one from the Crystallography Open Database"}, "ground_state": {"method": "r²SCAN+rVV10", "program": "dft", "energy_above_hull_meV_per_atom": 0, "band_gap_eV": 2.01, "band_gap_with_spin_orbit_eV": 1.87, "magnetic_order": "antiferromagnetic"}, "notes_on_the_results": {"notes": ["With 2% less and more volume (steps of 0.02 in ln V), and the shape and atoms relaxed, in the same magnetic order, the pressure changes by +0.46 and −0.42 GPa, which is a bulk modulus of 22.0 GPa. Each 1% of volume changes a by 0.33%, b by 0.29% and c by 0.38%.", "The r²SCAN+rVV10 gap changes by −41 meV when squeezed and by +38 meV when stretched, so dE/d ln V is 1.96 eV and dE/dP is −89.1 meV per GPa.", "The least direct gap changes by −43 meV when squeezed and by +40 meV when stretched, so its dE/d ln V is 2.06 eV and its dE/dP is −93.4 meV per GPa.", "The integral of the spin density's size, which is 1.57 μB per atom, changes by −0.29% when squeezed and by +0.27% when stretched, so d ln m/d ln V is 0.14."]}, "run_times": {"this_property": ["r²SCAN+rVV10 relaxation in a fixed cell, 6 runs (18 atoms, 72 k-points, spin-polarised): from 38 s (1 step) to 70 s (3 steps) on 16 vCPUs (AMD EPYC), summing to 5.5 min.", "r²SCAN+rVV10 single point with band energies, 3 runs (18 atoms, 72 k-points, spin-polarised): from 56 s to 59 s (both of those: bands at 42 k-points) on 16 vCPUs (AMD EPYC), summing to 2.9 min.", "Together these used 2.2 vCPU-hours."]}}